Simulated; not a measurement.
{"film": "fluorosilicate glass (SiOF) with 7% F", "gas": "HF", "method": "Plane-wave PAW DFT in VASP 6.6.1, at Γ, in fixed periodic cells with one neutral molecule or atom of the gas. The learned potential PET-MAD-S 1.6, with D3, proposed the sites and paths, and chose the optimiser's steps. Any structure here was then relaxed on r²SCAN+rVV10's own forces, with a cutoff of 400 eV and VASP's standard PAW datasets for most non-metals. Those settings also gave the vibrations, and leave multiple bonds such as N₂'s about 1% too long. Energies are single points at those structures, with more accurate datasets and a cutoff of 600 eV, in r²SCAN+rVV10, rev-vdW-DF2, PBE0-D3(BJ) and r²SCAN. The last lacks long-range dispersion, and any of them may prefer another site or path than the first's. Spin is assumed to be absent. Energies have no zero-point or thermal term, unless they say so.", "cells": "The film is modelled by 5 periodic cells, with no surface, which were chosen from 12 for a low energy and a wide gap. Each was built from chosen groups, with no dangling bond, by Wooten, Winer and Weaire's bond switching on our own rough springs, at a chosen 2.1 g/cm³, so its chemistry is assumed, and a deposited film has more defects. The learned potential PET-MAD-S 1.6 then relaxed each, with or without a brief anneal, and kept whichever of 50 or more local disturbances lowered it, and r²SCAN+rVV10 relaxed it to zero stress. This case tried 5 of them, with their atoms relaxed again in VASP.", "check_against_measurements": "This case has no verdict of its own. r²SCAN+rVV10's medians, with zero-point energy, were compared with measurements by marks that were set beforehand. For He, Ne, H₂, O₂, Ar and N₂ in plain, melt-quenched amorphous SiO₂ they're 0.07 eV from silica glass's heats of solution on average, and five bind too strongly. That passes the mark of 0.1 eV, but is 64% of their mean size, so it shows little more than that they're small. SiO₂ of ordinary density that was built by bond switching does the same.", "known_errors": "These are in r²SCAN+rVV10, with percentages of the values' mean size. A case's cells scatter by 0.12 eV (33%) on average, as a standard deviation, so a median of five is itself rough. In cells of 22 films, nearly all of light elements, eight k-points, relaxing at the final settings, or single points in a second code (our DFT code) each moved the value by at most 0.006 eV (under 2%) on average, as did eight copies of the cell with one molecule, in the learned potential. A harder search from another seed found a site more than 0.05 eV lower in 1 of 30 cells, by 0.38 eV (57% of that one).", "film_alone": {"atoms_in_a_cell": {"Si": 36, "F": 8, "O": 68}, "density_g_per_cm3": 2.19, "median_gap_at_Γ_eV": {"r²SCAN+rVV10": 6.45, "rev-vdW-DF2": 5.65, "PBE0-D3(BJ)": 8.45, "r²SCAN": 6.57}}, "definitions": "A cell's energy of solution is that of moving one molecule or atom from the vacuum to the lowest site found in that cell, and is negative where it binds. The gas has to stay whole, with no new covalent bond, though it may bind to a metal's ion, and H₂O, NH₃, HF and H₂ to any cation. The potential relaxed it from dozens of starts in each cell, and r²SCAN+rVV10 from the lowest few of those. A real film also has rare sites that cells so small lack, which could hold the first of a gas more tightly. The gas's vibrations are harmonic, with the film held. One whose force constant is negative or under 0.05 eV/Å² is listed as soft, and is raised to that wherever it's used. The film's strain energy is that of its atoms as they stand, with the gas taken away, minus the relaxed film's. Two of the film's atoms count as bonded up to 0.33 Å beyond their covalent radii's sum, but not a metal to a metal, Si or Ge, nor two cations that only share an edge. A bond is listed as broken or made only if their distance also changes by more than 0.5 Å.", "cells_with_a_value": 5, "free_gas_in_r²SCAN+rVV10": {"bonds_Å": [0.929], "wavenumbers_per_cm": [4100]}, "median_energy_of_solution_eV": {"r²SCAN+rVV10": -0.49, "rev-vdW-DF2": -0.37, "PBE0-D3(BJ)": -0.36, "r²SCAN": -0.34}, "methods_with_dispersion_agree": {"on_the_sign": true, "spread_eV": 0.13, "as_a_percent_of_r²SCAN+rVV10's": 27}, "r²SCAN+rVV10's_median_with_the_gas's_zero-point_energy_eV": -0.41, "by_cell": {"cell 1": {"energy_above_the_free_gas_eV": {"r²SCAN+rVV10": -0.51, "rev-vdW-DF2": -0.42, "PBE0-D3(BJ)": -0.4, "r²SCAN": -0.37}, "r²SCAN+rVV10": {"zero-point_energy_above_the_free_gas's_eV": 0.07, "gas's_wavenumbers_per_cm": [80, 90, 170, 600, 740, 3610], "gas's_bonds_Å": [0.95], "nearest_contacts_Å": "H···O 1.71, H···Si 2.79, H···O 2.81, H···Si 2.87, H···O 2.98, H···O 3.01", "gas's_Bader_charge": -0.04, "from_its_centre_to_the_untouched_film's_nearest_atom_Å": 2.65, "film's_largest_move_Å": "O 0.07", "film's_strain_energy_eV": 0.06, "film's_bonds_changed": "none", "gas's_atoms_from_its_centre_Å": "F 0.03 0.01 -0.03; H -0.59 -0.20 0.65", "film's_atoms_within_4_Å_of_that_centre": "O -1.71 -0.40 1.93; O -1.68 2.52 0.16; O 0.81 2.76 1.02; O 2.69 -1.60 -0.27; O -2.16 1.19 -2.08; O 0.51 0.05 3.21; Si -0.25 3.24 -0.09; F -1.70 -2.23 -1.68; O 0.14 -1.09 -3.12; O 0.27 2.92 -1.56; Si -2.81 1.80 -0.74; O 2.81 -0.20 1.99; O -3.45 0.63 0.18; Si 3.45 -0.40 0.52; O 3.37 0.98 -0.30; Si -0.95 -0.55 3.39; Si -3.24 0.17 1.71; Si 2.05 0.52 3.21; Si -0.76 -2.41 -2.95; O 0.92 1.43 -3.57"}}, "cell 2": {"energy_above_the_free_gas_eV": {"r²SCAN+rVV10": -0.48, "rev-vdW-DF2": -0.37, "PBE0-D3(BJ)": -0.36, "r²SCAN": -0.34}, "r²SCAN+rVV10": {"zero-point_energy_above_the_free_gas's_eV": 0.07, "gas's_wavenumbers_per_cm": [60, 70, 190, 510, 550, 3810], "gas's_bonds_Å": [0.942], "nearest_contacts_Å": "H···F 1.69, F···O 2.75, H···O 2.97, F···F 2.98, H···Si 3.01, H···O 3.12", "gas's_Bader_charge": -0.01, "from_its_centre_to_the_untouched_film's_nearest_atom_Å": 2.54, "film's_largest_move_Å": "O 0.15", "film's_strain_energy_eV": 0.06, "film's_bonds_changed": "none", "gas's_atoms_from_its_centre_Å": "F -0.02 0.04 0.00; H 0.30 -0.84 -0.06", "film's_atoms_within_4_Å_of_that_centre": "F 0.67 -2.49 -0.02; O -1.63 2.25 0.34; F 0.22 -0.57 2.91; O -2.88 -1.25 -0.18; O -2.29 -0.25 2.20; O 1.85 -0.83 -2.59; Si -0.79 2.81 1.60; O -0.73 -1.36 -3.00; O 0.75 3.07 1.20; Si -1.12 0.24 3.18; Si -2.70 -1.57 1.38; O -0.85 1.79 2.86; O -1.58 -2.70 1.59; O -3.10 1.02 -1.51; Si 0.60 -0.64 -3.59; Si -2.70 2.43 -0.85; Si 1.32 -3.43 1.10; O 1.98 -2.46 2.19; O 0.33 0.95 -3.78; Si -3.66 -0.50 -1.38; O 3.12 2.43 0.20"}}, "cell 3": {"energy_above_the_free_gas_eV": {"r²SCAN+rVV10": -0.54, "rev-vdW-DF2": -0.44, "PBE0-D3(BJ)": -0.4, "r²SCAN": -0.39}, "r²SCAN+rVV10": {"zero-point_energy_above_the_free_gas's_eV": 0.07, "gas's_wavenumbers_per_cm": [90, 110, 180, 620, 680, 3580], "gas's_bonds_Å": [0.952], "nearest_contacts_Å": "H···O 1.72, H···O 2.71, H···O 2.76, H···Si 2.78, H···Si 2.80, F···O 2.92", "gas's_Bader_charge": -0.04, "from_its_centre_to_the_untouched_film's_nearest_atom_Å": 2.76, "film's_largest_move_Å": "O 0.28", "film's_strain_energy_eV": 0.11, "film's_bonds_changed": "none", "gas's_atoms_from_its_centre_Å": "F -0.03 -0.01 0.04; H 0.54 0.26 -0.67", "film's_atoms_within_4_Å_of_that_centre": "O 1.70 0.52 -1.91; O 1.18 0.50 2.65; O -2.72 -0.83 -1.02; O -2.74 0.48 1.22; O 0.36 -3.03 0.36; O 1.68 -2.06 -1.65; O -2.01 -2.11 1.17; Si -2.98 -0.97 0.56; O 1.56 2.77 -0.75; Si -0.61 -2.78 1.62; O 0.09 -1.86 2.76; Si 1.83 -2.82 -0.23; O -1.16 2.57 2.02; F -1.15 -1.24 -3.03; Si 0.10 -0.40 3.45; O 2.72 -2.01 0.86; Si 2.17 -0.89 -2.62; Si -2.14 1.34 2.44; Si 2.48 1.95 -1.78; O -1.32 0.34 3.40; O 3.31 1.18 1.17; Si 2.77 0.70 2.61; Si -2.66 -1.15 -2.57"}}, "cell 4": {"energy_above_the_free_gas_eV": {"r²SCAN+rVV10": -0.49, "rev-vdW-DF2": -0.37, "PBE0-D3(BJ)": -0.36, "r²SCAN": -0.34}, "r²SCAN+rVV10": {"zero-point_energy_above_the_free_gas's_eV": 0.08, "gas's_wavenumbers_per_cm": [60, 120, 190, 600, 730, 3630], "gas's_bonds_Å": [0.949], "nearest_contacts_Å": "H···O 1.71, H···O 2.57, H···Si 2.74, H···F 2.80, F···O 2.87, H···O 2.91", "gas's_Bader_charge": -0.03, "from_its_centre_to_the_untouched_film's_nearest_atom_Å": 2.61, "film's_largest_move_Å": "O 0.09", "film's_strain_energy_eV": 0.06, "film's_bonds_changed": "none", "gas's_atoms_from_its_centre_Å": "F 0.00 -0.04 0.02; H 0.06 0.77 -0.46", "film's_atoms_within_4_Å_of_that_centre": "O 0.26 2.39 -0.98; O -1.00 -0.19 -2.60; O -0.43 -2.72 0.95; F 2.34 -0.22 1.91; O -0.36 -2.63 -1.68; F -2.51 1.48 -1.31; Si -0.13 -1.53 -2.83; Si -1.25 -2.99 -0.39; O -1.34 2.82 1.07; O -2.59 0.72 1.96; O 0.21 -1.30 3.07; O -2.61 -2.09 -0.40; O 1.39 -1.06 -2.92; Si -0.10 3.41 0.27; Si -0.79 -2.41 2.48; Si -2.44 0.48 -2.55; Si -2.13 2.22 2.33; Si 1.10 2.94 -2.27; O 1.19 3.52 1.22; O 2.05 1.78 -2.84; O -2.32 -1.88 2.57"}}, "cell 5": {"energy_above_the_free_gas_eV": {"r²SCAN+rVV10": -0.48, "rev-vdW-DF2": -0.32, "PBE0-D3(BJ)": -0.33, "r²SCAN": -0.33}, "r²SCAN+rVV10": {"zero-point_energy_above_the_free_gas's_eV": 0.07, "gas's_wavenumbers_per_cm": [70, 110, 200, 470, 520, 3840], "gas's_bonds_Å": [0.942], "nearest_contacts_Å": "H···F 1.76, H···F 2.17, F···O 2.75, F···Si 2.96, F···O 2.97, H···O 3.06", "gas's_Bader_charge": -0.01, "from_its_centre_to_the_untouched_film's_nearest_atom_Å": 2.51, "film's_largest_move_Å": "O 0.19", "film's_strain_energy_eV": 0.08, "film's_bonds_changed": "none", "gas's_atoms_from_its_centre_Å": "F -0.04 -0.02 0.02; H 0.77 0.34 -0.30", "film's_atoms_within_4_Å_of_that_centre": "F 2.30 1.20 -0.16; F 1.49 -0.82 -1.99; O -0.88 -0.44 2.60; Si -0.60 1.14 2.68; O -1.52 1.98 1.65; O 0.97 1.50 2.52; O -0.23 -2.81 1.39; F -2.97 0.88 -0.74; O 2.26 -2.15 0.86; O 0.67 -3.10 -1.08; Si -0.28 -1.93 2.77; Si 1.06 -3.19 0.48; Si 0.96 -2.27 -2.41; O -0.82 0.51 -3.35; O -2.66 -1.09 -2.45; O 3.06 -0.09 2.33; Si 2.62 -1.64 2.37; O -0.37 -2.10 -3.29; Si -1.46 -0.95 -3.53; O 1.27 -1.81 3.27"}}}, "run_times": ["r²SCAN+rVV10 relaxation and vibrations of the free gas, in VASP (2 atoms): 341 s on 16 vCPUs (Intel Xeon).", "single points in r²SCAN+rVV10, then rev-vdW-DF2, then r²SCAN, then PBE0-D3(BJ), in VASP, 16 runs (2 to 114 atoms): 238 to 1,999 s each on 16 vCPUs (AMD EPYC, Intel Xeon).", "r²SCAN+rVV10 relaxation of the film alone, in VASP, 7 runs (112 atoms): 262 to 528 s each on 16 vCPUs (AMD EPYC, Intel Xeon).", "the search for sites and paths with the learned potential PET-MAD-S 1.6, 5 runs (114 atoms): 2,327 to 5,569 s each on 16 vCPUs (AMD EPYC).", "r²SCAN+rVV10 relaxation of the gas at a site, in VASP, 20 runs (114 atoms): 218 to 676 s each on 16 vCPUs (AMD EPYC, Intel Xeon).", "r²SCAN+rVV10 search for the saddle at a top, in VASP, 35 runs (114 atoms): 352 to 3,121 s each on 16 vCPUs (AMD EPYC, Intel Xeon).", "r²SCAN+rVV10 relaxations from both sides of the highest top, in VASP, 5 runs (114 atoms): 936 to 2,590 s each on 16 vCPUs (AMD EPYC, Intel Xeon).", "single points in r²SCAN+rVV10, in VASP, 10 runs (112 atoms): 239 to 483 s each on 16 vCPUs (AMD EPYC, Intel Xeon).", "r²SCAN+rVV10 vibrations of the gas in the held film, in VASP, 10 runs (114 atoms): 617 to 1,494 s each on 16 vCPUs (AMD EPYC, Intel Xeon)."]}